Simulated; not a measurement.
{"formula": "Sc4RhGa3", "space_group": "P4/mmm", "property": "plasma frequency and Fermi velocity", "method": {"name": "r²SCAN", "program": "The DFT code and BoltzTraP2 26.3.1", "known_error": "In our tests on 28 metals, its plasma frequencies missed the measured ones by 13% in the median and were mostly too high, most of all in the magnets Fe and FeSn, at 1.7 and 2.6 times the measured."}, "notes": ["BoltzTraP2 interpolated the bands from 156 irreducible k-points. The sums over the Fermi surface are at 300 K, without spin–orbit coupling. The plasma frequency is Drude's, unscreened. All electrons are taken to have one mean free path λ, which isn't calculated. Correlations that make electrons heavier are left out."], "values": {"plasma_frequency_eV": 3.52, "rms_fermi_velocity_1e5_m_per_s": 4.41, "resistivity_times_mean_free_path_1e-16_ohm_m2": 19.0, "lowest_plasma_frequency_eV": 3.02, "highest_plasma_frequency_eV": 3.74, "resistivity_times_mean_free_path_along_best_axis_1e-16_ohm_m2": 16.4, "resistivity_times_mean_free_path_along_worst_axis_1e-16_ohm_m2": 27.5}, "structure": {"cell": {"a": 3.31, "c": 13.241}, "sites": [["Sc", "2g", 0, 0, 0.1164], ["Sc", "2g", 0, 0, 0.3712], ["Rh", "1c", 0.5, 0.5, 0], ["Ga", "1d", 0.5, 0.5, 0.5], ["Ga", "2h", 0.5, 0.5, 0.2423]], "relaxed_in": "r²SCAN", "starting_structure": "a calculated one from the Alexandria database"}, "ground_state": {"method": "r²SCAN", "program": "dft", "energy_above_hull_meV_per_atom": 32, "magnetic_order": "none"}, "notes_on_the_results": {"notes": ["The plasma frequency is 3.74 eV in the ab plane and 3.02 along c, with a root mean square of 3.52. On their own k-mesh, these sums have 0.44 states per eV and atom at the Fermi level.", "The resistivity times λ is 16.4 × 10⁻¹⁶ Ω m² in the ab plane and 27.5 along c, with a harmonic mean of 19.0."]}, "run_times": {"this_property": ["r²SCAN single point with band energies, 2 runs (8 atoms, 288 k-points): 12 s (bands at 63 k-points) and 18 s (bands at 156 k-points) on 4 vCPUs (AMD EPYC).", "r²SCAN single point with band energies (8 atoms, 288 k-points, bands at 320 k-points): 12 s on 16 vCPUs (AMD EPYC).", "BoltzTraP2, band interpolation and Boltzmann transport, 2 runs (8 atoms, 8 bands): 8 s (63 irreducible k-points) and 10 s (156 irreducible k-points) on 4 vCPUs (AMD EPYC).", "Together these used 6.4 vCPU-minutes."]}}